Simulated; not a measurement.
{"formula": "Zr3N4", "space_group": "I-43d", "property": "formation and cohesive energy", "units": {"formation energy": "eV per atom", "cohesive energy": "eV per atom"}, "notes": ["The measured volume is a single paper's, mostly at room temperature, and other papers' can differ from it by 1 or 2%.", "These energies are for 0 K, without zero-point motion, and without spin–orbit coupling unless their method names it.", "The starting structure is a measured one from the Crystallography Open Database, with 14 atoms in the primitive cell.", "A method without structure_from relaxed the crystal itself. Its time sums all of its runs on this crystal, with any search of magnetic orders. A method with structure_from starts from that ground state, whose runs its time leaves out, and so does one with relaxed_again_from, which then relaxes the crystal by its own method. Runs on elements and free atoms, which many crystals share, are mostly left out too. Machines differ, so like runs' times can differ severalfold. K-points are counted before symmetry."], "calculated": {"the local density approximation": [{"method": "LDA", "program": "our DFT code", "notes": ["Its PAW files were made for PBE, and in tests two programs' LDA formation energies typically differed by 0.01 eV per atom, and by 0.02 in oxides."], "values": {"formation energy": -1.906}, "volume_above_measured_percent": -3.6, "vCPU_hours": 0.05, "longest_run": "Our DFT code, LDA single point (14 atoms, 7×7×7 k-mesh): 13 s on 4 vCPUs (AMD EPYC)"}], "GGAs": [{"method": "BLYP", "program": "our DFT code", "values": {"formation energy": -1.431}, "volume_above_measured_percent": 8.0, "vCPU_hours": 0.042, "longest_run": "Our DFT code, BLYP single point with band energies (14 atoms, 6×6×6 k-mesh, bands at 47 k-points): 9 s on 4 vCPUs (AMD EPYC)"}, {"method": "PBE", "program": "VASP 6.6.1", "values": {"formation energy": -1.491}, "volume_above_measured_percent": 1.9}, {"method": "PBE", "program": "our DFT code", "values": {"formation energy": -1.483}, "volume_above_measured_percent": 1.9, "vCPU_hours": 0.048, "longest_run": "Our DFT code, PBE single point with band energies (14 atoms, 6×6×6 k-mesh, bands at 47 k-points): 14 s on 4 vCPUs (AMD EPYC)"}, {"method": "PBEsol", "program": "our DFT code", "values": {"formation energy": -1.684}, "volume_above_measured_percent": -1.6, "vCPU_hours": 0.058, "longest_run": "Our DFT code, PBEsol relaxation (14 atoms, 5×5×5 k-mesh, 9 steps): 21 s on 4 vCPUs (AMD EPYC)"}, {"method": "PBEsol", "program": "VASP 6.6.1", "values": {"formation energy": -1.697}, "volume_above_measured_percent": -1.6}, {"method": "revPBE", "program": "our DFT code", "values": {"formation energy": -1.319}, "volume_above_measured_percent": 3.6, "vCPU_hours": 0.053, "longest_run": "Our DFT code, revPBE single point (14 atoms, 256 k-points): 16 s on 4 vCPUs (AMD EPYC)"}, {"method": "RPBE", "program": "our DFT code", "values": {"formation energy": -1.292}, "volume_above_measured_percent": 4.3, "vCPU_hours": 0.047, "longest_run": "Our DFT code, RPBE single point with band energies (14 atoms, 6×6×6 k-mesh, bands at 47 k-points): 9 s on 4 vCPUs (AMD EPYC)"}], "GGAs with dispersion forces": [{"method": "BEEF-vdW", "program": "VASP 6.6.1", "values": {"formation energy": -1.44}, "volume_above_measured_percent": 2.9}, {"method": "optB86b-vdW", "program": "VASP 6.6.1", "values": {"formation energy": -1.753}, "volume_above_measured_percent": 0.2}, {"method": "optB88-vdW", "program": "VASP 6.6.1", "values": {"formation energy": -1.755}, "volume_above_measured_percent": 1.8}, {"method": "PBE+D3", "program": "our DFT code", "values": {"formation energy": -1.646}, "volume_above_measured_percent": -0.9, "vCPU_hours": 0.053, "longest_run": "Our DFT code, PBE+D3 relaxation (14 atoms, 5×5×5 k-mesh, 8 steps): 10 s on 4 vCPUs (AMD EPYC)"}, {"method": "rev-vdW-DF2", "program": "VASP 6.6.1", "values": {"formation energy": -1.724}, "volume_above_measured_percent": 0.4}, {"method": "revPBE+D3", "program": "our DFT code", "values": {"formation energy": -1.64}, "volume_above_measured_percent": -1.9, "vCPU_hours": 0.051, "longest_run": "Our DFT code, revPBE+D3 single point (14 atoms, 7×7×7 k-mesh): 11 s on 4 vCPUs (AMD EPYC)"}, {"method": "rVV10", "program": "VASP 6.6.1", "values": {"formation energy": -1.585}, "volume_above_measured_percent": 4.8}, {"method": "vdW-DF-cx", "program": "VASP 6.6.1", "values": {"formation energy": -1.76}, "volume_above_measured_percent": -0.8}, {"method": "vdW-DF2", "program": "VASP 6.6.1", "values": {"formation energy": -1.534}, "volume_above_measured_percent": 11.0}, {"method": "vdW-DF3-opt2", "program": "VASP 6.6.1", "values": {"formation energy": -1.764}, "volume_above_measured_percent": 0.0}], "meta-GGAs": [{"method": "LAK", "program": "VASP 6.6.1", "values": {"formation energy": -1.627}, "volume_above_measured_percent": 5.1}, {"method": "MS2", "program": "VASP 6.6.1", "values": {"formation energy": -1.632}, "volume_above_measured_percent": 0.0}, {"method": "OFR2", "program": "VASP 6.6.1", "notes": ["In our tests this functional took one or more elements, which it isn't run on, to energies that seem too low by over 0.1 eV per atom. A compound could do the same."], "values": {"formation energy": -1.753}, "volume_above_measured_percent": -0.2}, {"method": "revTPSS", "program": "VASP 6.6.1", "notes": ["In our tests this functional took one or more elements, which it isn't run on, to energies that seem too low by over 0.1 eV per atom. A compound could do the same."], "values": {"formation energy": -1.632}, "volume_above_measured_percent": 0.3}, {"method": "r²SCAN", "program": "our DFT code", "notes": ["Its formation energy is from ω-Zr (space group P6/mmm, lower in r²SCAN than its usual form) and N₂ molecules."], "values": {"formation energy": -1.746, "cohesive energy": 6.92}, "volume_above_measured_percent": 1.6, "vCPU_hours": 0.026, "longest_run": "Our DFT code, r²SCAN single point (14 atoms, 4×4×4 k-mesh, spin-polarised): 5 s on 4 vCPUs (AMD EPYC)"}, {"method": "r²SCAN", "program": "VASP 6.6.1", "notes": ["Its formation energy is from ω-Zr (space group P6/mmm, lower in r²SCAN than its usual form) and N₂ molecules."], "values": {"formation energy": -1.749, "cohesive energy": 6.91}, "volume_above_measured_percent": 1.6}, {"method": "r²SCAN", "program": "ABINIT 10.8.3", "notes": ["Its formation energy is from ω-Zr (space group P6/mmm, lower in r²SCAN than its usual form) and N₂ molecules.", "With this program's PAW files, the formation energies of some oxides, nitrides and fluorides lay 0.04 to 0.07 eV per atom from another program's in tests."], "values": {"formation energy": -1.738}, "volume_above_measured_percent": 1.8}, {"method": "r²SCAN+D3", "program": "our DFT code", "values": {"formation energy": -1.823}, "volume_above_measured_percent": 0.2, "vCPU_hours": 0.038, "longest_run": "Our DFT code, r²SCAN+D3 single point with band energies (14 atoms, 4×4×4 k-mesh, bands at 32 k-points): 8 s on 4 vCPUs (AMD EPYC)"}, {"method": "r²SCAN+D4", "program": "our DFT code", "values": {"formation energy": -1.824}, "volume_above_measured_percent": 0.8, "vCPU_hours": 0.038, "longest_run": "Our DFT code, r²SCAN+D4 relaxation (14 atoms, 4×4×4 k-mesh, 5 steps): 8 s on 4 vCPUs (AMD EPYC)"}, {"method": "r²SCAN+rVV10", "program": "our DFT code", "notes": ["Its formation energy is from ω-Zr (space group P6/mmm, lower in r²SCAN+rVV10 than its usual form) and N₂ molecules."], "values": {"formation energy": -1.836, "cohesive energy": 7.14}, "volume_above_measured_percent": 0.7, "vCPU_hours": 0.05, "longest_run": "Our DFT code, r²SCAN+rVV10 single point with band energies (14 atoms, 6×6×6 k-mesh, bands at 47 k-points): 11 s on 4 vCPUs (AMD EPYC)"}, {"method": "r²SCAN-L", "program": "VASP 6.6.1", "notes": ["In our tests this functional took one or more elements, which it isn't run on, to energies that seem too low by over 0.1 eV per atom. A compound could do the same."], "values": {"formation energy": -1.677}, "volume_above_measured_percent": 1.6}, {"method": "SCAN", "program": "VASP 6.6.1", "values": {"formation energy": -1.765}, "volume_above_measured_percent": 1.4}], "hybrid functionals": [{"method": "B3LYP", "program": "our DFT code", "values": {"formation energy": -1.588}, "volume_above_measured_percent": 4.8, "vCPU_hours": 0.34, "longest_run": "Our DFT code, B3LYP relaxation (14 atoms, 32 k-points, 6 steps): 37 s on 16 vCPUs (Intel Xeon)"}, {"method": "HSE06", "program": "our DFT code", "values": {"formation energy": -1.631}, "volume_above_measured_percent": -0.1, "vCPU_hours": 0.49, "longest_run": "Our DFT code, HSE06 single point with band energies (14 atoms, 5×5×5 k-mesh, bands at 1 k-point): 60 s on 16 vCPUs (Intel Xeon)"}, {"method": "HSE06", "program": "VASP 6.6.1", "values": {"formation energy": -1.642}, "volume_above_measured_percent": -0.1}, {"method": "HSE06+D3", "program": "our DFT code", "values": {"formation energy": -1.8}, "volume_above_measured_percent": -3.5, "vCPU_hours": 0.33, "longest_run": "Our DFT code, HSE06+D3 relaxation (14 atoms, 4×4×4 k-mesh, 5 steps): 34 s on 16 vCPUs (AMD EPYC)"}, {"method": "HSEsol", "program": "our DFT code", "values": {"formation energy": -1.773}, "volume_above_measured_percent": -2.4, "vCPU_hours": 0.69, "longest_run": "Our DFT code, HSEsol relaxation (14 atoms, 32 k-points, 6 steps): 1.8 min on 16 vCPUs (Intel Xeon)"}, {"method": "PBE0", "program": "our DFT code", "values": {"formation energy": -1.64}, "volume_above_measured_percent": 0.1, "vCPU_hours": 0.6, "longest_run": "Our DFT code, PBE0 single point with band energies (14 atoms, 5×5×5 k-mesh, bands at 1 k-point): 68 s on 16 vCPUs (Intel Xeon)"}, {"method": "r²SCAN0", "program": "our DFT code", "values": {"formation energy": -1.805}, "volume_above_measured_percent": 0.3, "vCPU_hours": 0.42, "longest_run": "Our DFT code, r²SCAN0 single point with band energies (14 atoms, 5×5×5 k-mesh, bands at 1 k-point): 63 s on 16 vCPUs (Intel Xeon)"}, {"method": "r²SCANh", "program": "our DFT code", "values": {"formation energy": -1.77}, "volume_above_measured_percent": 1.1, "vCPU_hours": 0.35, "longest_run": "Our DFT code, r²SCANh single point with band energies (14 atoms, 5×5×5 k-mesh, bands at 1 k-point): 35 s on 16 vCPUs (AMD EPYC)"}]}, "without_a_value": [{"methods": ["AM05 in VASP"], "why": "It gave no result. The electrons did not reach self-consistency."}]}